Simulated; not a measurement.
{"formula": "SiSeS", "space_group": "Ima2", "property": "surface energy and band edges", "of": {"face": "(0 1 1)", "terminations": ["S, with Se at 1.03 Å beneath it as cut", "Se, with S at 1.34 Å beneath it as cut"]}, "method": {"name": "r²SCAN+rVV10 on a slab", "program": "dft"}, "notes": ["The cut breaks no bond between nearest neighbours.", "The slab's two sides differ, so its energy and stress are their means, and any pair of numbers is in the order of the terminations.", "The slab is bare and stoichiometric. A learned potential (PET-OMat) chose its cut.", "The remaining notes are on the crystal's structure and ground state.", "The gap in r²SCAN+rVV10 is typically 20 to 30% too narrow, by our tests."], "caution": "Some of these results are doubtful; see the notes after them.", "structure": {"cell": {"a": 5.672, "b": 5.731, "c": 9.7}, "sites": [["Si", "4a", 0, 0, 0], ["Se", "4b", 0.25, 0.2289, 0.1238], ["S", "4b", 0.25, 0.6974, 0.383]], "relaxed_in": "r²SCAN+rVV10", "starting_structure": "a calculated one from the Open Quantum Materials Database", "slab": {"atoms": 30, "thickness_A": 24.7, "surface_cell": {"a": 5.67, "b": 6.31, "gamma": 63.3}}}, "values": {"mean_surface_energy_J_per_m2": null, "ionisation_energy_eV": null, "electron_affinity_eV": null}, "ground_state": {"method": "r²SCAN+rVV10", "program": "dft", "energy_above_hull_meV_per_atom": 15, "magnetic_order": "none"}, "notes_on_the_results": {"notes": ["As cut, the slab has an electric field inside, from a polar cut or from charge that passes between its sides, and it wasn't relaxed. Another termination of this face needn't have one. Such a field tilts a slab's levels, and makes its energy depend on its thickness. So its figures are unreliable, and none is given as a value."], "on_the_method": {"known_error": "None applies, since it gives no value."}}, "run_times": {"this_property": ["The learned potential PET-OMat, first guess at the structure, which DFT may not use (6 atoms): 9 s on 4 vCPUs (AMD EPYC).", "The learned potential PET-OMat, screening and relaxations of candidate slabs, 5 runs (at most 128 atoms): from 35 s (1 face) to 4.9 min (14 faces) on 16 vCPUs, summing to 9.2 min.", "r²SCAN+rVV10 single point, 6 runs (cell with vacuum): from 14 s (30 atoms, 12 k-points) to 37 s (54 atoms, 8 k-points) on 16 vCPUs (AMD EPYC), summing to 2.1 min.", "r²SCAN+rVV10 single point, 6 runs: from 9 s (6 atoms, 80 k-points) to 30 s (30 atoms, 6 k-points, cell with vacuum) on 4 vCPUs (AMD EPYC), summing to 80 s.", "r²SCAN+rVV10 relaxation in a fixed cell, 2 runs (6 k-points, cell with vacuum): 21 s (42 atoms, 4 steps) and 23 s (30 atoms, 6 steps) on 16 vCPUs (AMD EPYC).", "r²SCAN+rVV10 single point with band energies (42 atoms, 12 k-points, bands at 18 k-points, cell with vacuum): 56 s on 16 vCPUs (AMD EPYC).", "r²SCAN+rVV10 single point with band energies, 2 runs (6 atoms, bands at 1 k-point): 6 s (4×4×4 k-mesh) and 6 s (48 k-points) on 4 vCPUs (AMD EPYC).", "HSE06 single point with band energies (6 atoms, 4×4×4 k-mesh, bands at 1 k-point): 13 s on 16 vCPUs (AMD EPYC).", "HSE06 single point (30 atoms, 6 k-points, cell with vacuum): 58 s on 16 vCPUs (AMD EPYC).", "Together these used 3.9 vCPU-hours.", "These runs were for 5 cuts of its faces together."]}}